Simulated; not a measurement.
{"formula": "Sc4NCl6", "space_group": "Pbam", "property": "electric field gradients and quadrupole couplings", "method": {"name": "r²SCAN", "program": "dft", "known_error": "In our tests on 74 crystals, 83 quadrupole couplings of various elements lay typically 10% from the measured ones, and within 25% four times in five, though small ones can be far off."}, "notes": ["The gradients are for atoms at rest. Vzz is the tensor's principal value of largest size. A coupling is the size of eQVzz/h, for the isotope's tabulated quadrupole moment Q (Stone, IAEA, INDC(NDS)-0833, 2021). A site's number counts its element's sites in the structure's order."], "caution": "Some of these results are doubtful; see the notes after them.", "values": {"sites": {"Sc1": {"Vzz_1e21_V_per_m2": -1.71, "asymmetry": 0.49, "isotope": "45Sc", "quadrupole_coupling_size_MHz": 9.08, "highest_NQR_line_MHz": 1.9}, "Sc2": {"Vzz_1e21_V_per_m2": 1.26, "asymmetry": 0.16, "isotope": "45Sc", "quadrupole_coupling_size_MHz": 6.71, "highest_NQR_line_MHz": 1.43}, "N": {"Vzz_1e21_V_per_m2": 0.69, "asymmetry": 0.82, "isotope": "14N", "quadrupole_coupling_size_MHz": 0.339, "highest_NQR_line_MHz": 0.324}, "Cl1": {"Vzz_1e21_V_per_m2": 7.94, "asymmetry": 0.99, "isotope": "35Cl", "quadrupole_coupling_size_MHz": 15.7, "highest_NQR_line_MHz": 9.04}, "Cl2": {"Vzz_1e21_V_per_m2": 2.18, "asymmetry": 0.95, "Vzz_axis": "at 51° to its shortest bond (to Sc)", "isotope": "35Cl", "quadrupole_coupling_size_MHz": 4.3, "highest_NQR_line_MHz": 2.45}, "Cl3": {"Vzz_1e21_V_per_m2": 2.19, "asymmetry": 0.97, "Vzz_axis": "along a", "isotope": "35Cl", "quadrupole_coupling_size_MHz": 4.33, "highest_NQR_line_MHz": 2.48}}}, "structure": {"cell": {"a": 11.726, "b": 11.917, "c": 3.495}, "sites": [["Sc", "4g", 0.1279, 0.1362, 0], ["Sc", "4h", 0.0934, 0.9151, 0.5], ["N", "2a", 0, 0, 0], ["Cl", "4g", 0.2155, 0.8053, 0], ["Cl", "4h", 0.033, 0.2595, 0.5], ["Cl", "4h", 0.2398, 0.5532, 0.5]], "relaxed_in": "r²SCAN", "starting_structure": "a calculated one from the Materials Project"}, "ground_state": {"method": "r²SCAN", "program": "dft", "energy_above_hull_meV_per_atom": 0, "magnetic_order": "none"}, "notes_on_the_results": {"notes": ["By Löwdin's projections, Cl1's p orbital along the axis of Vzz holds 1.77 electrons, and the two across it 1.88 each on average; Cl2's p orbital along the axis of Vzz holds 1.79 electrons, and the two across it 1.81 each on average; Cl3's p orbital along the axis of Vzz holds 1.79 electrons, and the two across it 1.81 each on average. These counts move charge from anions to cations, so they compare only between sites with like neighbours, and to about 0.03 electron. In our tests an imbalance of under 0.2 electron followed the gradient poorly.", "At Sc1, Sc2 and N, a coarser mesh of k-points may change the gradient by up to a quarter, or by 0.04 × 10²¹ V/m² where it is small.", "Where the asymmetry is near 1, Vzz's sign and axis say little."]}, "run_times": {"this_property": ["r²SCAN single point with electric field gradients, 2 runs (22 atoms): 16 s (180 k-points) and 20 s (384 k-points) on 16 vCPUs (AMD EPYC).", "r²SCAN single point (22 atoms, 180 k-points): 24 s on 16 vCPUs (AMD EPYC).", "Together these used 16 vCPU-minutes."]}}